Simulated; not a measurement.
{"formula": "C12H8CdN10S2", "space_group": "Aea2", "property": "phonon spectrum", "method": {"name": "harmonic phonons by finite displacements in r²SCAN+rVV10", "program": "The DFT code for the forces and phonopy 4.13 for the interpolation, with our own scripts for the force constants and sums", "known_error": "In our tests of r²SCAN on insulators without moments, the highest optical frequency at Γ, without any longitudinal shift, was typically 1.3% from the measured one (91 crystals) and the entropy at 298 K 1.2% (62), with nine in ten within about 6 and 4%, but one soft polar mode was 30% too low."}, "notes": ["The force constants are from frozen waves at 6 distinct wavevectors, on a superlattice that is at least 16 Å across.", "The LO–TO splitting is from Born charges and ε∞ found by perturbation theory with r²SCAN.", "The sums over the modes are given whether or not the crystal survives to each temperature, and leave out anharmonicity and thermal expansion.", "An instability between the calculated wavevectors could be missed, as could a weak one to a uniform strain.", "The Debye temperature is that of a Debye spectrum with the same mean frequency, and can lie far from the usual one, which rests on the sound waves.", "The dispersion's lines are in the reciprocal axes of the conventional cell, and run from Γ up to the wave that doubles the primitive cell. A point with * is interpolated, which is least sure for the lowest branches, and can make a real mode imaginary. At ζ = 0 the longitudinal modes have their shift for that direction. Only the lowest and the highest modes are listed, and … stands for the rest.", "Wavevectors q are in the reciprocal axes of the conventional cell. After ≡ comes the shortest equivalent one.", "The remaining notes are on the crystal's structure and ground state.", "The gap in r²SCAN+rVV10 is typically 20 to 30% too narrow, by our tests."], "caution": "Some of these results are doubtful; see the notes after them.", "values": {"has_imaginary_modes": null, "highest_frequency_cm-1": 3261, "optical_frequencies_at_gamma_cm-1": [37, 39, 44, 54, 55, 59, 60, 62, 64, 66, 70, 73, 73, 77, 82, 82, 86, 87, 88, 90, 94, 98, 104, 104, 107, 110, 116, 118, 122, 125, 126, 127, 131, 131, 132, 135, 141, 144, 153, 159, 165, 185, 188, 232, 236, 249, 250, 252, 255, 256, 261, 272, 273, 281, 286, 423, 424, 436, 438, 486, 489, 489, 491, 493, 494, 495, 496, 506, 508, 508, 508, 581, 583, 583, 583, 584, 586, 592, 593, 653, 654, 656, 659, 676, 678, 679, 680, 786, 786, 787, 788, 805, 806, 808, 809, 822, 825, 825, 826, 839, 839, 840, 840, 923, 924, 924, 925, 933, 935, 937, 940, 969, 970, 973, 973, 994, 995, 995, 996, 1005, 1007, 1009, 1009, 1070, 1070, 1070, 1071, 1140, 1141, 1141, 1142, 1199, 1202, 1202, 1209, 1236, 1237, 1238, 1240, 1264, 1264, 1265, 1266, 1313, 1313, 1314, 1314, 1358, 1358, 1359, 1359, 1383, 1385, 1386, 1387, 1437, 1437, 1441, 1441, 1490, 1491, 1495, 1495, 1543, 1545, 1548, 1549, 1567, 1567, 1570, 1570, 1647, 1652, 1652, 1654, 2075, 2077, 2078, 2082, 3159, 3159, 3159, 3159, 3186, 3187, 3187, 3187, 3199, 3199, 3199, 3200, 3260, 3260, 3260, 3261], "frequencies_at_zone_boundary_cm-1": {"q = (0, 0, 1) ≡ (0, 1, 0)": [18, 24, 29, 30, 35, 51, 54, 55, 60, 60, 60, 62, 63, 69, 73, 74, 74, 78, 84, 87, 89, 90, 95, 97, 97, 100, 100, 104, 112, 120, 122, 124, 126, 127, 128, 130, 132, 132, 132, 139, 150, 152, 155, 165, 185, 188, 232, 238, 249, 250, 252, 257, 260, 265, 269, 277, 281, 282, 423, 424, 436, 438, 486, 489, 491, 493, 494, 494, 495, 495, 506, 506, 507, 509, 581, 581, 583, 584, 585, 586, 591, 594, 653, 654, 656, 659, 676, 678, 679, 680, 786, 787, 787, 788, 805, 807, 808, 809, 822, 825, 825, 827, 838, 839, 840, 840, 923, 924, 925, 925, 934, 935, 937, 938, 970, 970, 972, 974, 993, 995, 995, 996, 1005, 1007, 1009, 1009, 1070, 1070, 1071, 1071, 1140, 1140, 1142, 1143, 1200, 1201, 1204, 1207, 1236, 1238, 1239, 1239, 1264, 1265, 1265, 1266, 1313, 1313, 1314, 1316, 1357, 1358, 1360, 1360, 1384, 1385, 1386, 1386, 1437, 1437, 1440, 1443, 1490, 1491, 1494, 1495, 1543, 1547, 1549, 1549, 1567, 1567, 1570, 1571, 1650, 1650, 1654, 1655, 2076, 2077, 2080, 2080, 3159, 3159, 3159, 3159, 3186, 3186, 3187, 3188, 3199, 3199, 3199, 3200, 3260, 3260, 3260, 3260], "q = (0, 1/2, 1/2)": [29, 29, 36, 36, 41, 41, 50, 50, 59, 59, 62, 62, 70, 70, 72, 72, 79, 79, 88, 88, 90, 90, 96, 96, 99, 99, 102, 102, 109, 109, 116, 116, 122, 122, 133, 133, 135, 135, 140, 140, 149, 149, 173, 173, 179, 179, 235, 235, 251, 251, 253, 253, 260, 260, 276, 276, 280, 280, 430, 430, 430, 430, 487, 487, 491, 491, 494, 494, 495, 495, 506, 506, 508, 508, 582, 582, 584, 584, 588, 588, 589, 589, 654, 654, 658, 658, 678, 678, 679, 679, 787, 787, 788, 788, 806, 806, 808, 808, 825, 825, 825, 825, 839, 839, 840, 840, 924, 924, 925, 925, 935, 935, 937, 937, 970, 970, 973, 973, 994, 994, 995, 995, 1007, 1007, 1008, 1008, 1070, 1070, 1070, 1070, 1140, 1140, 1141, 1141, 1200, 1200, 1206, 1206, 1237, 1237, 1239, 1239, 1265, 1265, 1266, 1266, 1314, 1314, 1314, 1314, 1358, 1358, 1359, 1359, 1385, 1385, 1386, 1386, 1439, 1439, 1440, 1440, 1493, 1493, 1493, 1493, 1544, 1544, 1549, 1549, 1569, 1569, 1570, 1570, 1650, 1650, 1653, 1653, 2076, 2076, 2080, 2080, 3159, 3159, 3159, 3159, 3186, 3186, 3187, 3187, 3199, 3199, 3200, 3200, 3260, 3260, 3261, 3261], "q = (1/2, 0, 1) ≡ (1/2, 1, 0)": [32, 32, 39, 39, 48, 48, 51, 51, 59, 59, 64, 64, 77, 77, 78, 78, 82, 82, 85, 85, 88, 88, 94, 94, 97, 97, 99, 99, 108, 108, 118, 118, 122, 122, 127, 127, 134, 134, 136, 136, 150, 150, 174, 174, 177, 177, 239, 239, 250, 250, 250, 250, 263, 263, 272, 272, 281, 281, 424, 424, 437, 437, 488, 488, 492, 492, 493, 493, 496, 496, 507, 507, 507, 507, 582, 582, 582, 582, 586, 586, 592, 592, 654, 654, 657, 657, 677, 677, 680, 680, 787, 787, 788, 788, 806, 806, 808, 808, 823, 823, 827, 827, 838, 838, 841, 841, 923, 923, 925, 925, 934, 934, 937, 937, 971, 971, 972, 972, 994, 994, 995, 995, 1006, 1006, 1009, 1009, 1070, 1070, 1071, 1071, 1140, 1140, 1142, 1142, 1202, 1202, 1204, 1204, 1237, 1237, 1239, 1239, 1265, 1265, 1265, 1265, 1313, 1313, 1314, 1314, 1357, 1357, 1360, 1360, 1385, 1385, 1386, 1386, 1437, 1437, 1441, 1441, 1491, 1491, 1495, 1495, 1545, 1545, 1549, 1549, 1567, 1567, 1570, 1570, 1650, 1650, 1653, 1653, 2077, 2077, 2090, 2090, 3159, 3159, 3159, 3159, 3186, 3186, 3187, 3187, 3199, 3199, 3200, 3200, 3260, 3260, 3260, 3260], "q = (1/2, 0, 0)": [33, 33, 42, 42, 50, 50, 53, 53, 61, 61, 65, 65, 72, 72, 76, 76, 80, 80, 85, 85, 86, 86, 93, 93, 95, 95, 99, 99, 107, 107, 117, 117, 123, 123, 133, 133, 135, 135, 138, 138, 149, 149, 174, 174, 177, 177, 238, 238, 248, 248, 250, 250, 263, 263, 272, 272, 284, 284, 424, 424, 437, 437, 487, 487, 490, 490, 494, 494, 496, 496, 506, 506, 508, 508, 582, 582, 583, 583, 585, 585, 592, 592, 654, 654, 657, 657, 677, 677, 680, 680, 787, 787, 788, 788, 805, 805, 809, 809, 824, 824, 827, 827, 839, 839, 840, 840, 923, 923, 925, 925, 935, 935, 938, 938, 971, 971, 972, 972, 994, 994, 995, 995, 1006, 1006, 1009, 1009, 1070, 1070, 1071, 1071, 1140, 1140, 1142, 1142, 1201, 1201, 1205, 1205, 1237, 1237, 1239, 1239, 1264, 1264, 1265, 1265, 1313, 1313, 1314, 1314, 1358, 1358, 1359, 1359, 1384, 1384, 1386, 1386, 1437, 1437, 1441, 1441, 1491, 1491, 1495, 1495, 1545, 1545, 1548, 1548, 1568, 1568, 1570, 1570, 1649, 1649, 1654, 1654, 2077, 2077, 2094, 2094, 3159, 3159, 3159, 3159, 3186, 3186, 3187, 3187, 3199, 3199, 3200, 3200, 3260, 3260, 3260, 3260], "q = (1/2, 1/2, 1/2)": [34, 34, 38, 38, 46, 46, 57, 57, 59, 59, 66, 66, 70, 70, 75, 75, 81, 81, 85, 85, 88, 88, 92, 92, 97, 97, 102, 102, 110, 110, 116, 116, 125, 125, 130, 130, 136, 136, 138, 138, 146, 146, 162, 162, 188, 188, 237, 237, 249, 249, 252, 252, 261, 261, 276, 276, 279, 279, 430, 430, 430, 430, 488, 488, 490, 490, 495, 495, 496, 496, 507, 507, 508, 508, 582, 582, 583, 583, 588, 588, 589, 589, 655, 655, 656, 656, 678, 678, 679, 679, 787, 787, 788, 788, 807, 807, 807, 807, 825, 825, 825, 825, 839, 839, 840, 840, 924, 924, 924, 924, 936, 936, 936, 936, 972, 972, 972, 972, 994, 994, 995, 995, 1007, 1007, 1007, 1007, 1070, 1070, 1070, 1070, 1141, 1141, 1141, 1141, 1202, 1202, 1204, 1204, 1237, 1237, 1238, 1238, 1265, 1265, 1265, 1265, 1314, 1314, 1314, 1314, 1358, 1358, 1359, 1359, 1385, 1385, 1385, 1385, 1439, 1439, 1439, 1439, 1492, 1492, 1493, 1493, 1544, 1544, 1548, 1548, 1569, 1569, 1569, 1569, 1650, 1650, 1653, 1653, 2081, 2081, 2086, 2086, 3159, 3159, 3159, 3159, 3186, 3186, 3187, 3187, 3200, 3200, 3200, 3200, 3260, 3260, 3261, 3261]}, "dispersion_cm-1": {"(ζ, 0, 0)": {"ζ = 0": [0, 0, 0, 37, 40, 44, 54, 55, 59, 60, 62, 65, 66, 70, 73, 73, 77, "…", 3201, 3260, 3260, 3260, 3261], "ζ = 1/4*": [18, 23, 38, 42, 46, 46, 53, 54, 57, 59, 64, 66, 67, 69, 72, "…", 3199, 3201, 3260, 3260, 3260, 3260], "ζ = 1/2": [33, 33, 42, 42, 50, 50, 53, 53, 61, 61, 65, 65, 72, 72, 76, 76, 80, 80, 85, 85, 86, 86, 93, 93, 95, 95, 99, 99, 107, 107, "…", 3187, 3187, 3199, 3199, 3200, 3200, 3260, 3260, 3260, 3260]}, "(0, ζ, 0)": {"ζ = 0": [0, 0, 0, 37, 39, 44, 54, 55, 59, 62, 64, 65, 66, 70, 73, 73, 77, 82, "…", 3199, 3199, 3199, 3200, 3260, 3260, 3260, 3261], "ζ = 1/2*": [14, 16, 24, 34, 41, 48, 49, 52, 55, 58, 61, 63, 68, 71, 76, "…", 3199, 3200, 3260, 3260, 3260, 3260], "ζ = 1": [18, 24, 29, 30, 35, 51, 54, 55, 60, 60, 60, 61, 63, 69, 73, "…", 3199, 3199, 3200, 3260, 3260, 3260, 3260]}, "(0, 0, ζ)": {"ζ = 0": [0, 0, 0, 37, 39, 44, 54, 55, 59, 60, 62, 65, 68, 70, 73, 73, 77, "…", 3200, 3200, 3260, 3260, 3260, 3261], "ζ = 1/2*": [28, 32, 36, 37, 43, 46, 47, 49, 49, 55, 64, 64, 71, 72, 72, "…", 3200, 3200, 3260, 3260, 3260, 3260], "ζ = 1": [18, 24, 29, 30, 35, 51, 54, 55, 60, 60, 60, 61, 63, 69, 73, "…", 3199, 3199, 3200, 3260, 3260, 3260, 3260]}}, "density_of_states": {"bin_width_cm-1": 200, "percent_of_modes": [23, 6, 12, 6, 14, 6, 12, 8, 2, 0, 2, 0, 0, 0, 0, 6, 2]}, "mean_frequency_cm-1": 949, "mean_frequency_by_element_cm-1": {"Cd": 113, "C": 860, "N": 711, "H": 1670, "S": 206}, "debye_temperature_of_the_mean_frequency_K": 1820, "widest_gap_cm-1": 1058, "branch_groups": [{"branches": 46, "range_cm-1": [0, 191], "kinetic_energy_percent": {"N": 33, "C": 31, "S": 21, "Cd": 12}}, {"branches": 2, "range_cm-1": [232, 241], "kinetic_energy_percent": {"N": 57, "C": 28, "S": 12}}, {"branches": 10, "range_cm-1": [248, 286], "kinetic_energy_percent": {"N": 47, "C": 36}}, {"branches": 4, "range_cm-1": [423, 438], "kinetic_energy_percent": {"N": 45, "C": 36, "H": 19}}, {"branches": 8, "range_cm-1": [486, 496], "kinetic_energy_percent": {"C": 59, "N": 34}}, {"branches": 4, "range_cm-1": [506, 509], "kinetic_energy_percent": {"C": 66, "N": 30}}, {"branches": 8, "range_cm-1": [581, 594], "kinetic_energy_percent": {"C": 52, "N": 35, "H": 13}}, {"branches": 4, "range_cm-1": [653, 659], "kinetic_energy_percent": {"N": 59, "C": 23, "H": 18}}, {"branches": 4, "range_cm-1": [676, 680], "kinetic_energy_percent": {"C": 53, "N": 41}}, {"branches": 4, "range_cm-1": [786, 789], "kinetic_energy_percent": {"C": 63, "N": 31}}, {"branches": 4, "range_cm-1": [805, 809], "kinetic_energy_percent": {"N": 50, "C": 43}}, {"branches": 4, "range_cm-1": [822, 828], "kinetic_energy_percent": {"H": 70, "C": 20}}, {"branches": 4, "range_cm-1": [838, 841], "kinetic_energy_percent": {"S": 40, "N": 39, "C": 19}}, {"branches": 4, "range_cm-1": [923, 926], "kinetic_energy_percent": {"H": 70, "C": 27}}, {"branches": 4, "range_cm-1": [933, 940], "kinetic_energy_percent": {"C": 49, "N": 42}}, {"branches": 4, "range_cm-1": [969, 974], "kinetic_energy_percent": {"H": 74, "C": 24}}, {"branches": 4, "range_cm-1": [993, 996], "kinetic_energy_percent": {"N": 67, "C": 29}}, {"branches": 4, "range_cm-1": [1005, 1009], "kinetic_energy_percent": {"H": 71, "C": 29}}, {"branches": 4, "range_cm-1": [1070, 1071], "kinetic_energy_percent": {"C": 53, "H": 38}}, {"branches": 4, "range_cm-1": [1140, 1143], "kinetic_energy_percent": {"H": 61, "N": 25, "C": 14}}, {"branches": 4, "range_cm-1": [1199, 1209], "kinetic_energy_percent": {"H": 68, "N": 20, "C": 11}}, {"branches": 4, "range_cm-1": [1236, 1240], "kinetic_energy_percent": {"N": 58, "C": 25, "H": 16}}, {"branches": 4, "range_cm-1": [1264, 1266], "kinetic_energy_percent": {"C": 40, "H": 31, "N": 28}}, {"branches": 4, "range_cm-1": [1313, 1316], "kinetic_energy_percent": {"N": 59, "C": 32}}, {"branches": 4, "range_cm-1": [1357, 1360], "kinetic_energy_percent": {"C": 43, "N": 41, "H": 17}}, {"branches": 4, "range_cm-1": [1383, 1387], "kinetic_energy_percent": {"H": 40, "C": 34, "N": 26}}, {"branches": 4, "range_cm-1": [1437, 1443], "kinetic_energy_percent": {"H": 40, "C": 33, "N": 27}}, {"branches": 4, "range_cm-1": [1490, 1496], "kinetic_energy_percent": {"C": 46, "N": 31, "H": 23}}, {"branches": 4, "range_cm-1": [1543, 1551], "kinetic_energy_percent": {"C": 69, "H": 16, "N": 15}}, {"branches": 4, "range_cm-1": [1567, 1571], "kinetic_energy_percent": {"C": 65, "N": 22, "H": 13}}, {"branches": 4, "range_cm-1": [1647, 1655], "kinetic_energy_percent": {"C": 71, "N": 22}}, {"branches": 4, "range_cm-1": [2075, 2101], "kinetic_energy_percent": {"C": 61, "N": 38}}, {"branches": 4, "range_cm-1": [3159, 3159], "kinetic_energy_percent": {"H": 92}}, {"branches": 4, "range_cm-1": [3186, 3188], "kinetic_energy_percent": {"H": 91}}, {"branches": 4, "range_cm-1": [3199, 3201], "kinetic_energy_percent": {"H": 91}}, {"branches": 4, "range_cm-1": [3260, 3261], "kinetic_energy_percent": {"H": 91}}], "zero_point_energy_meV_per_atom": 176.5, "vibrational_free_energy_meV_per_atom": {"50 K": 176, "100 K": 174, "200 K": 166, "298 K": 154, "600 K": 96, "1000 K": -22}, "vibrational_entropy_J_per_K_mol_atoms": {"50 K": 2.1, "100 K": 5.2, "200 K": 9.9, "298 K": 13.7, "600 K": 23.4, "1000 K": 33.0}, "isochoric_heat_capacity_J_per_K_mol_atoms": {"50 K": 3.3, "100 K": 5.5, "200 K": 8.3, "298 K": 10.9, "600 K": 16.9, "1000 K": 20.5}, "isochoric_specific_heat_at_298_K_J_per_g_K": 0.77, "mean_on_site_force_constant_N_per_m": {"Cd": 118, "C": 820, "N": 650, "H": 232, "S": 225}, "rms_displacement_along_one_axis_at_298_K_Å": null, "rms_displacement_along_one_axis_at_0_K_Å": null, "rms_displacement_by_axis_at_298_K_Å": null}, "structure": {"cell": {"a": 8.425, "b": 18.765, "c": 10.245}, "sites": [["Cd", "4a", 0, 0, -0.0037], ["C", "8b", 0.1179, 0.178, 0.165], ["C", "8b", 0.1682, 0.2403, 0.221], ["C", "8b", 0.191, 0.3987, 0.0097], ["C", "8b", 0.2031, 0.1186, 0.8096], ["C", "8b", 0.2178, 0.2379, 0.8209], ["C", "8b", 0.2498, 0.0123, 0.752], ["N", "8b", 0.1533, 0.1782, 0.8653], ["N", "8b", 0.1562, 0.0497, 0.1739], ["N", "8b", 0.1625, 0.0509, 0.8355], ["N", "8b", 0.1696, 0.4065, 0.5093], ["N", "8b", 0.1853, 0.1178, 0.2107], ["H", "8b", 0.0307, 0.1724, 0.0881], ["H", "8b", 0.1183, 0.2904, 0.1885], ["H", "8b", 0.1771, 0.2867, 0.8668], ["H", "8b", 0.2455, 0.4549, 0.2471], ["S", "8b", 0.0015, 0.3862, 0.0109]], "relaxed_in": "r²SCAN+rVV10", "starting_structure": "a measured one from the Crystallography Open Database"}, "ground_state": {"method": "r²SCAN+rVV10", "program": "dft", "energy_above_hull_meV_per_atom": 256, "magnetic_order": "none"}, "notes_on_the_results": {"notes": ["The optical frequencies at Γ are without the shift of the longitudinal modes, which takes none above the highest.", "The zone's boundary is listed only where a wave doubles the cell. The softest mode there has 27% of its kinetic energy on Cd, 26% on N, 25% on S and 21% on C, and moves the atoms mostly along a.", "A mode at Γ or on the zone's boundary is too soft, beside the calculation's noise, to be sure of its frequency or that it's real, so the displacements are unsettled and may be far off, and the sums at 50 to 200 K are less sure than the rest."]}, "run_times": {"this_property": ["r²SCAN+rVV10 single point, 449 runs: from 24 s (66 atoms, 48 k-points) to 6.7 min (132 atoms, 24 k-points) on 16 vCPUs, summing to 11 h.", "r²SCAN DFPT permittivity and Born charges with their ground state (66 atoms, 24 k-points, further k-points of its own for the field's response): 89 s on 16 vCPUs (Intel Xeon).", "phonopy, phonon spectrum and thermal properties from given force constants (66 atoms): 66 s on 4 vCPUs (Intel Xeon).", "phonopy, phonon density of states from given force constants (66 atoms): 8 s on 4 vCPUs (Intel Xeon).", "phonopy, phonon dispersion from given force constants (66 atoms): 4 s on 4 vCPUs (Intel Xeon).", "Together these used 175 vCPU-hours."]}}